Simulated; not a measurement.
{"formula": "TiSb2", "space_group": "I4/mcm", "property": "dilute substitutional solute", "of": {"solute": "P"}, "method": {"name": "r²SCAN supercell, relaxed in a fixed cell and corrected for its strain", "program": "dft", "known_error": "In pure non-magnetic metals, plain r²SCAN missed 22 measured heats of solution by 0.13 eV on average and up to 0.5, 32 changes of volume by 0.6 Å³ and up to 3.8, with transition metals' the worst, and 18 bindings with a vacancy by 0.07 eV and up to 0.2, and all three heats at saturation were 0.3 to 0.7 eV too high; no compound was checked."}, "notes": ["One atom of P took the place of one of Sb or Ti in a supercell of 48 atoms that repeats every 11.1 Å, and the atoms were relaxed in the fixed cell. Each of two unlike sites was calculated.", "The values leave out spin–orbit coupling."], "caution": "Some of these results are doubtful; see the notes after them.", "values": {"replaces": "Sb", "heat_of_solution_from_its_element_eV": 0.05, "chemical_potential_of_the_replaced_atom_for_that_heat_from_its_element_eV": -0.12, "heat_of_solution_at_saturation_eV": 1.72, "change_of_volume_Å3_per_solute_atom": -9.9}, "structure": {"cell": {"a": 6.695, "c": 5.804}, "sites": [["Ti", "4a", 0, 0, 0.25], ["Sb", "8h", 0.1518, 0.6518, 0]], "relaxed_in": "r²SCAN", "starting_structure": "a measured one from the Crystallography Open Database"}, "ground_state": {"method": "r²SCAN", "program": "dft", "energy_above_hull_meV_per_atom": 0, "magnetic_order": "none"}, "notes_on_the_results": {"notes": ["Its heat of solution on Sb is 0.05 eV, counted from black P (space group Cmce; measured enthalpies usually start from red P or else from white P, which lies higher). That is for the growth of the host that favours the solute most, with a chemical potential, counted from the element at 0 K, of −0.12 eV for Sb, in equilibrium with solid TiSb from the Materials Project. The heat would be 1.86 eV on Ti, in the growth that favours each. So those differences needn't be site preferences. The P prefers the site of Sb to that of Ti by 2.05 eV where the host is grown poorest in Sb, and the site of Sb to that of Ti by 1.70 eV where it is poorest in Ti. At saturation the heat on Sb is 1.72 eV, with chemical potentials, counted from the elements at 0 K, of −1.56 eV for P and 0.00 eV for Sb, in equilibrium with elemental Sb and solid Ti₂SbP from the Materials Project. The higher the heat at saturation, the less dissolves.", "With the P on Sb, relaxing moves the nearest atoms: 3 Sb by between 0.19 Å inwards and 0.02 Å outwards; 4 Ti by 0.10 Å inwards. The P stays on the site, and as nearest neighbours has 3 Sb at 2.69 to 3.47 Å and 4 Ti at 2.83 Å. By the cell's stress and the host's bulk modulus, each atom of P would shrink the crystal by 9.9 Å³, or 46% of a mean atom's volume. For the fixed cell's strain, 0.02 eV has been taken off its energy there. This state has no moments, and no run started with one on the solute.", "On Ti the P would change the volume by +8.0 Å³, and has 2 Ti at 2.59 Å and 8 Sb at 2.70 to 3.39 Å.", "No site between the atoms was calculated. Each cell was relaxed again after the P had been pushed 0.3 Å off its place, so that no symmetry could hold it. That lowered the cell's energy by 0.06 eV for the lone P on Ti, and the results above are for that form. A lower form may still have been missed. Zero-point motion and the entropy of vibrations are left out.", "The remaining notes are on the crystal's structure and ground state.", "Learned potentials relaxed some other structures of this formula and put them higher, and DFT didn't calculate them, so one may still be lower."]}, "run_times": {"this_property": ["Choice of a supercell: 2 s on 16 vCPUs (AMD EPYC).", "r²SCAN single point, 3 runs (6 atoms, 1,152 k-points): 14 to 17 s each on 4 vCPUs (AMD EPYC), summing to 47 s.", "r²SCAN single point, 6 runs (48 atoms): from 58 s to 3.1 min (both of those: 3×3×3 k-mesh, spin-polarised) on 16 vCPUs (AMD EPYC), summing to 11 min.", "r²SCAN relaxation in a fixed cell, 7 runs (48 atoms, 3×3×3 k-mesh): from 31 s (5 steps) to 2.7 min (9 steps) on 16 vCPUs (AMD EPYC), summing to 8.4 min.", "Together these used 5.3 vCPU-hours.", "Its runs, timed or not, include those on the perfect crystal, but not any shared ones behind its elements' energies and its competing phases."]}}